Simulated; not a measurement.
{"formula": "Cs3K(SeO3)2", "space_group": "P-3m1", "property": "band gap", "method": {"name": "HSE06, without phonons or spin–orbit coupling, but for the values that name the coupling", "program": "dft", "known_error": "In our tests on crystals other than halides to which it gave 4 to 6 eV, HSE06 missed 14 measured band gaps by 0.4 eV on average, nearly always too narrow, and 28 edges of absorption by as much, either way."}, "structure": {"cell": {"a": 6.418, "c": 7.827}, "sites": [["Cs", "1a", 0, 0, 0], ["Cs", "2d", "1/3", "2/3", 0.3434], ["K", "1b", 0, 0, 0.5], ["Se", "2d", "1/3", "2/3", 0.8037], ["O", "6i", 0.1947, 0.8053, 0.7128]], "relaxed_in": "r²SCAN", "starting_structure": "a calculated one, made by putting other elements into a structure from the Materials Project or the Crystallography Open Database and relaxing it with the learned potential PET-OMat"}, "values": {"band_gap_eV": 5.53, "gap_type": "indirect, but nearly direct", "valence_top_at": "A", "conduction_bottom_at": "K", "least_direct_gap_eV": 5.54, "least_direct_gap_at": "A", "band_gap_with_spin_orbit_eV": 5.51}, "ground_state": {"method": "r²SCAN", "program": "dft", "energy_above_hull_meV_per_atom": 0, "band_gap_eV": 4.62, "magnetic_order": "none"}, "notes_on_the_results": {"notes": ["The gap with spin–orbit coupling is HSE06's, less the 0.02 eV that the coupling takes from the gap in r²SCAN on this structure."]}, "run_times": {"this_property": ["HSE06 single point with band energies (12 atoms, 18 k-points, bands at 2 k-points): 14 s on 16 vCPUs (AMD EPYC).", "r²SCAN+SOC single point with band energies (12 atoms, 36 k-points, with a search for the band edges over many further k-points): 11 s on 16 vCPUs (AMD EPYC).", "Together these used 6.7 vCPU-minutes.", "Of these, the runs added for a study of the band edges with spin–orbit coupling (methods run: r²SCAN+SOC) used 2.9 vCPU-minutes.", "A calculation may also rest on runs that weren't added for it."]}}